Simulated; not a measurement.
{"formula": "NaYbIrH6", "space_group": "F-43m", "property": "refractive index and optical absorption", "method": {"name": "r²SCAN by independent particles, moved to HSE06's gap, without excitons, local fields, phonons or spin–orbit coupling", "program": "dft"}, "notes": ["The remaining notes are on the crystal's structure and ground state.", "r²SCAN binds trivalent Yb too weakly, by about 0.6 eV for each Yb atom beyond its usual error, and divalent YbCl₂ by 0.4, in our tests against measurement.", "r²SCAN puts ytterbium's filled 4f states too high, so the real gap may be much wider than r²SCAN's."], "caution": "Some of these results are doubtful; see the notes after them.", "values": {"refractive_index_at_589_nm": null, "onset_of_direct_absorption_at_1_per_μm_eV": null}, "structure": {"cell": {"a": 7.128}, "sites": [["Na", "4a", 0, 0, 0], ["Yb", "4b", 0.5, 0.5, 0.5], ["Ir", "4c", 0.25, 0.25, 0.25], ["H", "24g", 0.0152, 0.25, 0.25]], "relaxed_in": "r²SCAN", "starting_structure": "a guess, made by putting other elements into another crystal's structure, and relaxing or resizing it with learned potentials"}, "ground_state": {"method": "r²SCAN", "program": "dft", "energy_above_hull_meV_per_atom": 0, "magnetic_order": "none"}, "notes_on_the_results": {"notes": ["The unshifted direct gap is under 0.15 eV. The dipoles grow as one over that gap, and a shift doesn't shrink them, so the absorption near the edge can be far too high. So none of the figures in these notes is given as a value.", "Optical spectrum by independent particles, in the DFT code with r²SCAN, without excitons, local fields, phonons or spin–orbit coupling. Every transition is moved up by 1.66 eV, which makes the least direct gap 1.73 eV, as in HSE06. That is also its band gap, to within 0.02 eV.", "The transition across r²SCAN's least direct gap, at X, is weak: its Kane energy 2|p|²/m is 0.03 eV, as a mean over polarisations. That is summed over the 6 transitions within about 0.03 eV of the lowest. No transition at that point up to 3.0 eV higher has a mean Kane energy of 1 eV. But absorption is strong just above that gap, from transitions at other k-points, so this one doesn't describe the edge, which is given no Kane energy.", "Averaged over polarisations, absorption reaches 1 per μm (10⁴ cm⁻¹) at 1.73 eV, which is 0.01 eV above the band gap of 1.72 eV, and 10 per μm at 1.73 eV. At 589 nm (2.10 eV) it is 45 per μm.", "Up to 9 eV, the mean ε₂, smoothed by 0.1 eV, has 5 peaks, of which the lowest in energy and the most prominent are 12 at 1.9 eV, 2.0 at 4.9 eV, 4.0 at 7.2 eV and 7.5 at 8.1 eV.", "With the ions held, the mean permittivity is 6.51 in the static limit, for a long-wave index of 2.55. At 589 nm the refractive index is 2.14. That photon's energy lies above the direct gap, so the index there is the real part of a complex one, and can change fast with the wavelength. The index doesn't rise from 656 nm to 486, where it is 3.50 and 1.55, so it has no Abbe number.", "Sunlight (AM1.5G) offers 22.0 mA/cm² above the band gap of 1.72 eV, of which a film 500 nm thick on a mirror, with no reflection at its front, absorbs 21.7. With only the radiative loss of a perfect absorber with that gap, the film's efficiency would be 28.3%.", "The shift exceeds the gap that it corrects, so the strength of the absorption near the edge is uncertain. If p, d or f levels of Ir form a band edge, spin–orbit coupling mixes them, which can brighten a weak or forbidden transition, though not one that parity forbids. r²SCAN misplaces the f levels of Yb, so the transitions from or to them are unreliable.", "The remaining notes are on the crystal's structure and ground state.", "Spin–orbit coupling takes the ground state's density of states at the Fermi level from 0.00 to 1.96 per eV per atom."], "on_the_method": {"known_error": "Our tests don't cover a spectrum that fails its checks."}}, "run_times": {"this_property": ["HSE06 single point with band energies (9 atoms, 6×6×6 k-mesh, bands at 2 k-points): 32 s on 16 vCPUs (AMD EPYC).", "r²SCAN single point with independent-particle optics (9 atoms, 9×9×9 k-mesh, 61 bands, k·p interpolation between the k-points): 24 s on 4 vCPUs (AMD EPYC).", "r²SCAN single point with independent-particle optics (9 atoms, 9×9×9 k-mesh, 1 k-point for the optics, 21 empty bands): 13 s on 4 vCPUs (AMD EPYC).", "Together these used 11 vCPU-minutes."]}}